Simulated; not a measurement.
{"formula": "SrRhIrSn2", "space_group": "P4/nmm", "property": "Bader charges", "method": {"name": "r²SCAN, with Bader's analysis of the density", "program": "our DFT code", "known_error": "In our tests on over 100 crystals, our DFT code's and VASP's mean charges of an element differed by 0.01 e in the median, and by about 0.3 e at most, in perchlorates, where our DFT code's match a calculation with all the electrons."}, "notes": ["Sites are numbered by element in the order of the structure's list, and are given only where an element's atoms differ by 0.05 e or more.", "A Bader charge is not an oxidation state: in a salt it's usually smaller, and in an alloy it also counts how the atoms share the space.", "Our own script averages the atoms' charges, and gives any maximum of the density on a bond between two like atoms of a non-metal or metalloid to those atoms.", "Electrons between the atoms, as in an electride, count as an atom's unless the density has a maximum there.", "The values leave out spin–orbit coupling."], "structure": {"origin_choice": 2, "cell": {"a": 4.502, "c": 10.92}, "sites": [["Sr", "2c", 0.25, 0.25, 0.2428], ["Rh", "2c", 0.25, 0.25, 0.6291], ["Ir", "2a", 0.75, 0.25, 0], ["Sn", "2b", 0.75, 0.25, 0.5], ["Sn", "2c", 0.25, 0.25, 0.8719]], "relaxed_in": "r²SCAN", "starting_structure": "a calculated one from the Open Quantum Materials Database"}, "values": {"mean_charges_e": {"Sr": 1.42, "Rh": -1.12, "Ir": -1.01, "Sn": 0.36}, "charges_of_unlike_sites_e": {"Sn1": 0.31, "Sn2": 0.41}, "mean_basin_volumes_Å3": {"Sr": 18.6, "Rh": 24.7, "Ir": 24.6, "Sn": 21.4}}, "ground_state": {"method": "r²SCAN", "program": "our DFT code", "energy_above_hull_meV_per_atom": 30, "magnetic_order": "none"}, "notes_on_the_results": {"notes": ["The remaining notes are on the crystal's structure and ground state.", "The crystal lies 30 meV per atom above another structure of this formula, one from OQMD in space group P4/nmm too but with its atoms arranged differently."]}, "run_times": {"this_property": ["Our DFT code, r²SCAN single point with Bader charges (10 atoms, 384 k-points): 16 s on 4 vCPUs (AMD EPYC)."]}}